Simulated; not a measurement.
{"formula": "Tl2ReBr2Cl4", "space_group": "I4/mmm", "property": "electric field gradients and quadrupole couplings", "method": {"name": "r²SCAN+rVV10", "program": "dft", "known_error": "In our tests on 74 crystals, none a known magnet or with a U, 83 quadrupole couplings lay typically 10% from the measured ones, but small ones can be far off, and in four salts with nearly degenerate d orbitals Fe's Mössbauer splittings were mostly 1.6 to 3 times too large."}, "notes": ["The gradients are for atoms at rest. Vzz is the tensor's principal value of largest size. A coupling is the size of eQVzz/h, for the isotope's tabulated quadrupole moment Q (Stone, IAEA, INDC(NDS)-0833, 2021). The gradients are calculated with harder PAW data than usual, which can change the gradients at elements other than Re by about a tenth.", "Spin–orbit coupling is left out, which can move the gradients at and beside Tl and Re. In our tests it moved some heavy elements' by next to nothing, and Bi's in Bi₂Se₃ by over half.", "The gradients are those of the magnetic state, whose order, uneven filling of the orbitals or slight distortion can give a site a gradient or an asymmetry that the structure's symmetry forbids. Where it makes a site's atoms differ, the largest is given. An NQR line leaves out the hyperfine field of that order, which would split it.", "The remaining notes are on the crystal's structure and ground state.", "Without a U, the gap in r²SCAN+rVV10 of a compound with moments on an open d shell can be several times too narrow.", "With spin–orbit coupling a gap in r²SCAN+rVV10 is usually too narrow, so it needn't be nearer the real one than the gap without.", "The magnetic orders were compared without spin–orbit coupling, which is strong on Re, and can change which is lowest.", "r²SCAN+rVV10 can choose the wrong magnetic order, or give one to a crystal that really has none."], "values": {"sites": {"Tl": {"Vzz_1e21_V_per_m2": 3.51, "asymmetry": 0.0}, "Re": {"Vzz_1e21_V_per_m2": 8.97, "asymmetry": 0.0, "Vzz_axis": "along c (towards a neighbouring Br)", "isotope": "187Re", "quadrupole_coupling_size_MHz": 421, "highest_NQR_line_MHz": 126}, "Br": {"Vzz_1e21_V_per_m2": 27.2, "asymmetry": 0.0, "isotope": "79Br", "quadrupole_coupling_size_MHz": 203, "highest_NQR_line_MHz": 101}, "Cl": {"Vzz_1e21_V_per_m2": 12.9, "asymmetry": 0.03, "isotope": "35Cl", "quadrupole_coupling_size_MHz": 25.5, "highest_NQR_line_MHz": 12.8}}}, "structure": {"cell": {"a": 6.962, "c": 10.051}, "sites": [["Tl", "4d", 0, 0.5, 0.25], ["Re", "2a", 0, 0, 0], ["Br", "4e", 0, 0, 0.2498], ["Cl", "8h", 0.2391, 0.2391, 0]], "relaxed_in": "r²SCAN+rVV10", "starting_structure": "a calculated one from the Alexandria database"}, "ground_state": {"method": "r²SCAN+rVV10", "program": "dft", "energy_above_hull_meV_per_atom": 1, "magnetic_order": "antiferromagnetic"}, "notes_on_the_results": {"notes": ["By Löwdin's projections, Re's d orbitals hold 5.35 electrons, and dxy + dx²−y² − (dxz + dyz)/2 − dz² is −0.04, with z along the axis of Vzz. These counts move charge from anions to cations, so they compare only between sites with like neighbours, and to about 0.03 electron. A positive imbalance makes Vzz more positive, but uneven p orbitals, which aren't counted, often outweigh it.", "The remaining notes are on the crystal's structure and ground state.", "The crystal's relaxation began in space group C2/m with 9 atoms in the primitive cell, and ended within 0.03 Å of the higher symmetry of space group I4/mmm."]}, "run_times": {"this_property": ["r²SCAN+rVV10 single point with electric field gradients (18 atoms, 90 k-points, spin-polarised, 800 eV cutoff): 53 s on 16 vCPUs (Intel Xeon).", "r²SCAN+rVV10 single point (18 atoms, 90 k-points, spin-polarised): 15 s on 16 vCPUs (AMD EPYC).", "Together these used 18 vCPU-minutes."]}}